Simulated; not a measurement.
{"property": "capture of carriers at a defect's level", "host": "diamond", "formula": "C", "space_group": "Fd-3m", "defect": "N on a site of C next to an interstitial C", "symbol": "N_C–C_i", "level": "(0/-1)", "series": ["Capture at the levels of N_C–C_i in diamond", "Capture at the (0/-1) level of N_C in diamond, alone and with a neighbouring defect", "Capture at the (0/-1) level of C_i in diamond, alone and with a neighbouring defect"], "method": "Every value is calculated by DFT, and not measured, in our plane-wave PAW DFT code. Each is under its method's name: the screened hybrid HSE06; DD-r²SCAN, which is r²SCAN with a share of 1/ε∞ = 0.173 of unscreened exact exchange; the middle-range hybrid HISS; or plain r²SCAN, whose gap is too narrow. The cell has 216 sites, on r²SCAN's lattice, with a shifted 2×2×2 k-mesh and smooth cutoffs centred on 480 eV (HSE06 and HISS) and 510 eV (DD-r²SCAN and r²SCAN). Each charge's start came from a search of many sites, shapes and spins in r²SCAN and HSE06, on an earlier build. HSE06 relaxed those starts. To find two states that a downhill path joins, one charge's structure is then given the other charge and relaxed. Each method relaxed both states at those spins, and followed each along the line through the minima, with closed shells kept unpolarised. Lower electronic states were searched for at both minima's structures, and not at the other points. The points take a looser SCF tolerance than the default, which moved a test's energy by under 0.2 meV. Where the carrier leaves its orbital on the defect, the difference of the two curves is extended as a straight line. Levels have Kumagai and Oba's correction (Phys. Rev. B 89, 195205), and count from that method's own band edges. Cross-sections follow Alkauskas, Yan and Van de Walle (Phys. Rev. B 90, 075202), on each method's anharmonic curves. All take HSE06's electron–phonon coupling with the bands within 26 meV of the edge, uncorrected for the cell's charge, and a point charge's Sommerfeld factor at HSE06's harmonic mean mass. That analysis is by our own code. There is no spin–orbit coupling, dispersion term, vibrational entropy or narrowing of the gap by vibrations.", "lab_check": {"result": "This kind missed most of the marks that were set before it was compared with measurements. Only its levels passed. The figures are HSE06's, mostly for Si, Ge and GaN, and no gate oxide or silicon nitride was checked.", "levels": "Passed in HSE06 and DD-r²SCAN, and missed in the other two. 55 of 57 were found, and missed by 0.13 eV on average (10% of the gap), and by up to 0.67. DD-r²SCAN's missed by 0.13, HISS's by 0.18 and r²SCAN's by 0.28. Differences within a host missed by 0.14 eV, which is 90% of their mean size, though those over 0.2 eV had the right sign in 93% of pairs. The only three in oxides (Ga₂O₃ and ZnO) were all about 0.4 eV too shallow (34 to 71% of their depth). HSE06's gaps of GaN and AlN are 8% too narrow, and the other hybrids' 5 to 16% too wide. Oxides' gaps may be further off.", "relaxation_energies": "Missed. 20 were too large by 0.17 eV on average (53% of the measured mean), as an offset and not a factor, and the other hybrids' were larger still. In GaN about 0.07 eV of that comes from how the measured ones are defined. Changes within a host were good to 28%, and those over 0.1 eV had the right sign in 96% of pairs. Ten phonon energies were 37% too low, largely as they leave out the ions beyond the cell.", "light": "Missed. All 16 energies were too low, by 0.45 eV on average (17%; DD-r²SCAN's missed by 12% and HISS's by 11%) and by up to 1.3 in ZnO, though changes over 0.2 eV within a host all had the right sign. Ten widths in GaN were within 11% on average, but their order was unreliable.", "cross_sections": "Missed badly. 30 of 44 got a value. The 16 that release under three times their relaxation energy were off by a median factor of 10, and by up to 10⁵. The other 14 were off by a median factor of about 6,000, and by up to 10¹⁰ or more, nearly all too low, as were all 7 at attractive centres.", "barriers": "Missed. The cross-sections' own had a value for only 11, which missed by 0.02 eV on average, or as much as their size. Of the 16 classical barriers on the curves, 8 were under 0.1 eV, and the rest were 0.12 to 2.3 eV. So a high barrier or a small cross-section here doesn't show that the real capture is slow."}, "known_error": "A random sample, of 69 levels of 25 defects, was repeated in HSE06 in a cell about twice as large, at one k-point. In gaps over 2 eV the levels moved by 0.3% of the gap on average, the relaxation energies by 1.5% of their mean and the barriers by 5% of theirs. In narrower gaps those were 1.3%, 7% and 27%, the last mostly in a few cases. Cross-sections typically moved under twofold, but at worst by over 10⁵ (in Ge). By the later, fuller set of those repeats, about one in nine distances between the minima, and one in seven Huang–Rhys factors, moved by 10% or more. Searching 26 crossings in all coordinates changed their barriers by about 20% of their mean, and lowered 5 by over 0.1 eV. In a small cell, VASP's HSE06 repeated 172 sums of the two relaxation energies to 0.3% of their mean in the wider gaps, and to 0.5% in the narrower. In one more it ended in another electronic state, and was 55% higher. A barrier that rests on an extended curve is rough. Searching 61 defects again, with three times the random moves, found a lower state at 7 of their 183 stable charges (4%).", "definitions": "Q is the mass-weighted distance along the straight line from the higher charge's minimum (x = 0) to the lower's (x = 1). A charge's relaxation energy is its energy at the other's structure above its own minimum. Its phonon energy is from the cell's curvature along Q about that minimum, and its Huang–Rhys factor counts the phonons in its relaxation. A barrier on the curves is the least classical energy at which the two states meet, with the carrier at its band's edge. Tunnelling or a crossing off the line can make a real activation energy far lower, and a repulsive centre's field adds to it. Marcus's is (released − λ)²/4λ, for the mean relaxation energy λ, where the two are within twofold. A capture is inverted if it releases more than the final charge's relaxation energy. Light's energies are vertical ones, between the level and that band's edge. They're given where they lie in the gap and both charges keep the carrier on the defect, and don't show that it glows. A width is at half height, for a Gaussian. It takes one vibration along the line for all those in the cell, and so is narrower than they would give wherever soft and stiff ones both take part. A cross-section is for direct capture by many phonons alone, into one final structure, and is the coefficient over √(3kT/m), with the density-of-states mass. It leaves out capture through excited or hydrogen-like states, other vibrations, Auger capture and light, so a real one can be far larger. The carrier is taken to be in its band, though many oxides trap holes by themselves. A host's atom between the sites, with an empty site beside it, has sometimes just swung aside by about 1 Å, with its bonds whole. A small v is a vacancy.", "band_gap_eV": {"HSE06": 5.3, "DD-r²SCAN": 5.59, "HISS": 6.02, "r²SCAN": 4.36}, "level_above_valence_band_eV": {"HSE06": 4.02, "DD-r²SCAN": 4.27, "HISS": 4.59, "r²SCAN": 3.5}, "distance_between_the_minima_u½Å": {"HSE06": 0.24, "DD-r²SCAN": 0.24, "HISS": 0.24, "r²SCAN": 0.24}, "longest_move_of_an_atom_Å": {"HSE06": 0.02, "DD-r²SCAN": 0.02, "HISS": 0.02, "r²SCAN": 0.02}, "states": [{"charge": 0, "net_spin_μB": 1, "structure_in_HSE06": "One N lies 0.65 Å from a 4-fold site of C, with 3 C at 1.27 to 1.38 Å. Of the host's other atoms, these have drawn apart: C–C from 1.54 to 2.17 Å and C–C from 1.54 to 2.17 Å.", "relaxation_energy_eV": {"HSE06": 0.06, "DD-r²SCAN": 0.06, "HISS": 0.06, "r²SCAN": 0.06}, "phonon_energy_meV": {"HSE06": 92, "DD-r²SCAN": 94, "HISS": 95, "r²SCAN": 92}, "Huang_Rhys_factor": {"HSE06": 0.65, "DD-r²SCAN": 0.66, "HISS": 0.64, "r²SCAN": 0.64}}, {"charge": -1, "net_spin_μB": 0, "structure_in_HSE06": "One N lies 0.66 Å from a 4-fold site of C, with 3 C at 1.27 to 1.37 Å. Of the host's other atoms, these have drawn apart: C–C from 1.54 to 2.18 Å and C–C from 1.54 to 2.18 Å.", "relaxation_energy_eV": {"HSE06": 0.06, "DD-r²SCAN": 0.06, "HISS": 0.06, "r²SCAN": 0.06}, "phonon_energy_meV": {"HSE06": 91, "DD-r²SCAN": 93, "HISS": 94, "r²SCAN": 91}, "Huang_Rhys_factor": {"HSE06": 0.64, "DD-r²SCAN": 0.65, "HISS": 0.64, "r²SCAN": 0.63}}], "electron_capture": {"reaction": "N_C–C_i(0) + e⁻ → N_C–C_i(-1)", "centre": "neutral", "energy_released_eV": {"HSE06": 1.27, "DD-r²SCAN": 1.31, "HISS": 1.43, "r²SCAN": 0.86}, "barrier_on_the_curves_eV": {"HSE06": "over 2.5", "DD-r²SCAN": "over 2.5", "HISS": "over 2.5", "r²SCAN": "over 2.5"}, "Marcus's_barrier_eV": {"HSE06": "over 2.5", "DD-r²SCAN": "over 2.5", "HISS": "over 2.5", "r²SCAN": "over 2.5"}, "emitted_light_eV": {"HSE06": 1.22, "DD-r²SCAN": 1.25, "HISS": 1.37, "r²SCAN": 0.81}, "its_width_at_0_K_eV": {"HSE06": 0.17, "DD-r²SCAN": 0.18, "HISS": 0.18, "r²SCAN": 0.17}, "absorbed_light_that_frees_the_carrier_eV": {"HSE06": 1.33, "DD-r²SCAN": 1.38, "HISS": 1.49, "r²SCAN": 0.92}, "doubts_on_the_cross_section": "In HSE06 the capture releases over three times its relaxation energy, where one vibration gives far too little, and other routes usually take over.", "direct_multiphonon_cross_section_at_300_K_cm²": {"HSE06": "under 1e-24", "DD-r²SCAN": "under 1e-24", "HISS": "under 1e-24", "r²SCAN": 6.7e-23}, "in_HSE06": {"coupling_eV_per_u½Å": 0.017, "coupling_taken_at": "N_C–C_i(-1)", "Sommerfeld_factor_at_300_K": 1.0}}, "hole_capture": {"reaction": "N_C–C_i(-1) + h⁺ → N_C–C_i(0)", "centre": "attractive", "energy_released_eV": {"HSE06": 4.02, "DD-r²SCAN": 4.27, "HISS": 4.59, "r²SCAN": 3.5}, "barrier_on_the_curves_eV": {"HSE06": "over 2.5", "DD-r²SCAN": "over 2.5", "HISS": "over 2.5", "r²SCAN": "over 2.5"}, "Marcus's_barrier_eV": {"HSE06": "over 2.5", "DD-r²SCAN": "over 2.5", "HISS": "over 2.5", "r²SCAN": "over 2.5"}, "emitted_light_eV": {"HSE06": 3.96, "DD-r²SCAN": 4.21, "HISS": 4.53, "r²SCAN": 3.44}, "its_width_at_0_K_eV": {"HSE06": 0.17, "DD-r²SCAN": 0.18, "HISS": 0.18, "r²SCAN": 0.17}, "absorbed_light_that_frees_the_carrier_eV": {"HSE06": 4.08, "DD-r²SCAN": 4.33, "HISS": 4.65, "r²SCAN": 3.55}, "doubts_on_the_cross_section": "In HSE06 the capture releases over three times its relaxation energy, where one vibration gives far too little, and other routes usually take over. An attractive centre often captures much faster through its hydrogen-like states.", "direct_multiphonon_cross_section_at_300_K_cm²": {"HSE06": "under 1e-24", "DD-r²SCAN": "under 1e-24", "HISS": "under 1e-24", "r²SCAN": "under 1e-24"}, "in_HSE06": {"coupling_eV_per_u½Å": 0.036, "coupling_taken_at": "N_C–C_i(0)", "Sommerfeld_factor_at_300_K": 16.0}}, "agreement_between_methods": {"the_level_lies": {"in the gap's upper half": "HSE06, DD-r²SCAN, HISS and r²SCAN"}, "the_lower_barrier_on_the_curves_is": {"neither, within 0.05 eV or both too high": "HSE06, DD-r²SCAN, HISS and r²SCAN"}, "the_electron's_capture_is": {"inverted": "HSE06, DD-r²SCAN, HISS and r²SCAN"}, "the_hole's_capture_is": {"inverted": "HSE06, DD-r²SCAN, HISS and r²SCAN"}, "range_of_λ_among_the_hybrids_as_percent_of_its_mean": 4}, "atoms_in_HSE06": {"orbital_that_takes_the_carrier": "By Löwdin's projections at x = 0.5 and one k-point, which can make like atoms differ, it has 67% on C1 (mostly p), and 3% on the half of the atoms that is furthest from the defect.", "bonds_and_near_distances_that_change_most_Å_from_0_to_-1": ["C7–C10 1.566 → 1.581", "C11–C6 1.566 → 1.581", "C4–C1 1.416 → 1.404", "C5–C1 1.416 → 1.404", "C9–C4 1.498 → 1.490", "C8–C5 1.498 → 1.490"], "columns": "atom | place at x = 0, in Å from the defect's middle | move to x = 1, in Å | moments at x = 0 and 1, in μB", "nearest_atoms": ["N1 | 0.00 0.00 0.00 | 0.00 0.00 0.00 | 0.06 0.00", "C1 | 0.00 -1.27 0.00 | 0.00 0.00 0.00 | 0.49 0.00", "C2 | 0.92 0.47 0.92 | -0.01 0.01 -0.01 | 0.04 0.00", "C3 | -0.92 0.47 -0.92 | 0.01 0.01 0.01 | 0.04 0.00", "C4 | 0.94 -1.77 -0.94 | -0.01 0.00 0.01 | 0.04 0.00", "C5 | -0.94 -1.77 0.94 | 0.01 0.00 -0.01 | 0.04 0.00", "C6 | 1.74 -0.63 1.74 | -0.02 0.00 -0.02 | 0.01 0.00", "C7 | -1.74 -0.63 -1.74 | 0.02 0.00 0.02 | 0.01 0.00", "C8 | -0.01 -2.53 1.83 | -0.01 0.00 0.00 | 0.03 0.00", "C9 | 1.83 -2.53 -0.01 | 0.00 0.00 -0.01 | 0.03 0.00", "C10 | -2.66 0.24 -2.65 | 0.00 0.00 0.00 | 0.00 0.00", "C11 | 2.65 0.24 2.66 | 0.00 0.00 0.00 | 0.00 0.00"]}, "curves_in_HSE06": {"columns": "x | Q in u½Å | the cell's energy in eV above its own minimum, of N_C–C_i(0) | of N_C–C_i(-1). Brackets mark a point that the curve leaves out, as one charge's electrons are changing their state there or before it, and a dash one that wasn't obtained.", "points": ["-6.72 | -1.63 | 2.597 | 3.369", "-4.91 | -1.19 | 1.397 | 1.991", "-3.20 | -0.78 | 0.598 | 1.013", "-1.54 | -0.37 | 0.139 | 0.372", "0.00 | 0.00 | 0.000 | 0.058", "0.50 | 0.12 | 0.015 | 0.015", "1.00 | 0.24 | 0.059 | 0.000", "2.55 | 0.62 | 0.387 | 0.141", "4.20 | 1.02 | 1.052 | 0.602", "5.86 | 1.42 | 2.063 | 1.402", "7.61 | 1.84 | 3.487 | 2.603"]}, "host_crystal": {"primitive_cell_Å": ["0.0000 1.7799 -1.7799", "-1.7799 -1.7799 0.0000", "0.0000 1.7799 1.7799"], "supercell_matrix": [[-3, 0, 3], [-3, 0, -3], [-3, -6, -3]], "nearest_image_Å": 10.7, "means_over_directions_in_r²SCAN": {"optical_permittivity": 5.78, "static_permittivity": 5.78}, "masses_of_one_band_and_valley_in_HSE06": {"electron": {"density_of_states": 0.48, "harmonic_mean": 0.37}, "hole": {"density_of_states": 0.61, "harmonic_mean": 0.33}}}, "run_times": ["HSE06 relaxation and search for lower electronic states in our DFT code, 3 runs (217 atoms): 28 to 34 s each on one H100.", "HSE06 in our DFT code: both charges' relaxations, the points of both curves, and the searches for lower electronic states (217 atoms): 198 s on one H100.", "HSE06 relaxation of the perfect supercell, and band edges in the primitive cell, in our DFT code (216 atoms): 11 s on one H200.", "HSE06 electron–phonon couplings with the band edges in our DFT code (217 atoms): 147 s on one H100.", "DD-r²SCAN in our DFT code: both charges' relaxations, the points of both curves, and the searches for lower electronic states (217 atoms): 239 s on one H100.", "DD-r²SCAN relaxation of the perfect supercell, and band edges in the primitive cell, in our DFT code (216 atoms): 16 s on one H200.", "HISS in our DFT code: both charges' relaxations, the points of both curves, and the searches for lower electronic states (217 atoms): 213 s on one H100.", "HISS relaxation of the perfect supercell, and band edges in the primitive cell, in our DFT code (216 atoms): 32 s on one H200.", "r²SCAN in our DFT code: both charges' relaxations, the points of both curves, and the searches for lower electronic states (217 atoms): 1,077 s on 32 vCPUs (AMD EPYC 9755).", "r²SCAN relaxation of the perfect supercell, and band edges in the primitive cell, in our DFT code (216 atoms): 22 s on 32 vCPUs (AMD EPYC)."]}